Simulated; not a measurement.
{"formula": "Sc7Sb2Te2", "space_group": "Imm2", "property": "Bader charges", "method": {"name": "r²SCAN, with Bader's analysis of the density", "program": "our DFT code", "known_error": "In our tests on over 100 crystals, our DFT code's and VASP's mean charges of an element differed by 0.01 e in the median, and by about 0.3 e at most, in perchlorates, where our DFT code's match a calculation with all the electrons."}, "notes": ["Sites are numbered by element in the order of the structure's list, and are given only where an element's atoms differ by 0.05 e or more.", "A Bader charge is not an oxidation state: in a salt it's usually smaller, and in an alloy it also counts how the atoms share the space.", "Our own script averages the atoms' charges, and gives any maximum of the density on a bond between two like atoms of a non-metal or metalloid to those atoms.", "Electrons between the atoms, as in an electride, count as an atom's unless the density has a maximum there.", "The values leave out spin–orbit coupling.", "The remaining notes are on the crystal's structure and ground state.", "r²SCAN can give a metal moments that are too large, or that the real one lacks, and can choose the wrong order."], "structure": {"cell": {"a": 4.067, "b": 14.451, "c": 8.946}, "sites": [["Sc", "2a", 0, 0, 0], ["Sc", "4d", 0, 0.1219, 0.403], ["Sc", "4d", 0, 0.3228, 0.6186], ["Sc", "4d", 0, 0.349, 0.2202], ["Sb", "4d", 0, 0.2352, 0.9184], ["Te", "2a", 0, 0, 0.6639], ["Te", "2b", 0, 0.5, 0.7577]], "relaxed_in": "r²SCAN", "starting_structure": "a calculated one from the Alexandria database"}, "values": {"mean_charges_e": {"Sc": 1.2, "Sb": -2.43, "Te": -1.78}, "charges_of_unlike_sites_e": {"Sc1": 1.11, "Sc2": 1.19, "Sc3": 1.13, "Sc4": 1.33, "Te1": -1.66, "Te2": -1.89}, "mean_basin_volumes_Å3": {"Sc": 15.1, "Sb": 39.8, "Te": 38.6}}, "ground_state": {"method": "r²SCAN", "program": "our DFT code", "energy_above_hull_meV_per_atom": 69, "magnetic_order": "antiferromagnetic"}, "run_times": {"this_property": ["Our DFT code, r²SCAN single point with Bader charges (22 atoms, 192 k-points, spin-polarised): 5.0 min on 16 vCPUs (AMD EPYC)."]}}